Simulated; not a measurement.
{"formula": "K2MnV4O12", "space_group": "P2_1/c", "property": "effective masses", "method": {"name": "r²SCAN+U without spin–orbit coupling or phonons, as the bare bands' conductivity masses, averaged over each edge's carriers at 300 K", "program": "The DFT code and BoltzTraP2 26.3.1"}, "notes": ["A carrier's mass is the harmonic mean over directions.", "The distance to the next band is the least at one k-point, among the states within 0.1 eV of the edge.", "A density-of-states mass is that of one band with both spins which would hold as many carriers.", "The moments are held in their order, which a real crystal may have lost at 300 K. Another order, even of nearly the same energy, can halve or double a heavy mass.", "Values are capped at 50 mₑ. A heavier mass is only rough, and the interpolation's noise can make it far too light.", "These masses can depend strongly on the U, and with the same U two codes differed by a quarter in one of our tests. Real carriers in such a crystal may hop as small polarons, which are left out.", "Coordinates of k are in the reciprocal axes of the conventional cell.", "The remaining notes are on the crystal's structure and ground state.", "In our tests on oxides of divalent Mn or Ni, the gap in r²SCAN with a U was mostly too narrow, by up to 1.8 eV.", "r²SCAN+U can choose the wrong magnetic order, or give one to a crystal that really has none."], "caution": "Some of these results are doubtful; see the notes after them.", "values": {"electron_mass_mₑ": 4.9, "electron_masses_by_direction_mₑ": {"at 12° from c": 3.2, "at 12° from the normal to the bc plane": 4.3, "along b": 16}, "electron_density_of_states_mass_mₑ": 2.7, "effective_density_of_conduction_states_at_300_K_per_cm3": 1.1e+20, "conduction_bottom_at": "Γ", "distance_to_the_next_conduction_band_of_its_spin_eV": 0.0, "distance_to_the_conduction_bottom_of_the_other_spin_eV": 0.13, "hole_mass_mₑ": 4.1, "hole_masses_by_direction_mₑ": {"along c": 2.7, "along b": 2.9, "normal to the bc plane": "over 50"}, "hole_density_of_states_mass_mₑ": 3.1, "effective_density_of_valence_states_at_300_K_per_cm3": 1.4e+20, "valence_top_at": "zone-boundary point k = (0.5, 0, 0)", "distance_to_the_next_valence_band_of_its_spin_eV": 0.0, "distance_to_the_valence_top_of_the_other_spin_eV": 1.62}, "structure": {"cell": {"a": 8.234, "b": 9.211, "c": 9.664, "beta": 123.28}, "sites": [["K", "4e", 0.2659, 0.2033, 0.4033], ["Mn", "2a", 0, 0, 0], ["V", "4e", 0.214, 0.7165, 0.8772], ["V", "4e", 0.4635, 0.5569, 0.2588], ["O", "4e", 0.0618, 0.622, 0.7088], ["O", "4e", 0.0792, 0.6783, 0.4132], ["O", "4e", 0.2964, 0.0757, 0.1361], ["O", "4e", 0.3621, 0.5929, 0.0419], ["O", "4e", 0.3702, 0.6793, 0.3429], ["O", "4e", 0.4077, 0.1095, 0.7705]], "relaxed_in": "r²SCAN+U (U = 1.7 eV on Mn and 1 eV on V)", "starting_structure": "a measured one from the Crystallography Open Database"}, "ground_state": {"method": "r²SCAN+U", "program": "dft", "energy_above_hull_meV_per_atom": 0, "magnetic_order": "ferromagnetic", "kind_of_order_is_decided_in_this_method": false}, "notes_on_the_results": {"notes": ["Holes, whose edge lies at the zone-boundary point k = (0.5, 0, 0): 2.69 mₑ along c, 2.86 along b and 91 normal to the bc plane, with a harmonic mean of 4.09. Their density-of-states mass, that of one band with both spins which would hold as many carriers as all their valleys do, is 3.08 mₑ. At the edge's own wavevector, the next band of its spin lies 0.14 eV lower. Among the states within 0.1 eV of the edge, that vertical distance falls to zero. The other spin's edge lies about 1.62 eV lower.", "The remaining notes are on the crystal's structure and ground state.", "The magnetic order is undecided, since the lowest states are too close to rank with confidence.", "The gap depends on the order: in r²SCAN+U and on the same k-points, another state, with opposed spins and no net moment, has a gap that is 0.07 eV wider."], "on_the_method": {"known_error": "We have no test on magnets or on bands as narrow as its electrons' and holes', whose masses depend strongly on the functional and the U, and whose real carriers often hop as small polarons."}}, "run_times": {"this_property": ["r²SCAN+U single point with band energies, 7 runs (38 atoms, 64 k-points, spin-polarised): from 58 s (bands at 32 k-points) to 3.0 min (bands at 160 k-points) on 16 vCPUs (AMD EPYC), summing to 15 min.", "BoltzTraP2, band interpolation and Boltzmann transport (38 atoms, 15 bands, 419 irreducible k-points): 6 s on 4 vCPUs (Intel Xeon).", "Together these used 4.0 vCPU-hours."]}}